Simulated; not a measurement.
{"formula": "SiO2", "space_group": "P3_221", "property": "Raman spectrum", "method": {"name": "harmonic modes at Γ, from force constants, Born charges and Raman tensors by perturbation theory in r²SCAN, with Placzek's formula for a powder's areas at 532 nm and 300 K, off resonance", "program": "The DFT code, with our own scripts for the modes, their symmetries and their areas", "known_error": "In our tests on 40 insulators, half of 110 measured Raman lines were met within 1.4%, and nine in ten within 7%; the line of largest area was the one that is measured strongest in 8 of 10 crystals (whose spectra we took from memory), and no efficiency was set against a measured one."}, "notes": ["Strongest means of largest area. Widths aren't calculated, and a narrow line may stand taller.", "Stability away from Γ wasn't calculated.", "The remaining notes are on the crystal's structure and ground state.", "The gap in r²SCAN is typically 20 to 30% too narrow, by our tests."], "values": {"lines_allowed_by_symmetry": 12, "strongest_line_cm-1": 463, "strongest_line_percent_of_area": 49, "strongest_line_efficiency_1e-9_per_cm_per_sr": 34, "total_efficiency_1e-9_per_cm_per_sr": 70, "lines": [{"frequency_cm-1": 129, "symmetry": "E", "area_percent_of_strongest": 18, "kinetic_energy_and_motion": "O 95%"}, {"frequency_cm-1": 211, "symmetry": "A1", "area_percent_of_strongest": 66, "kinetic_energy_and_motion": "O 80%, Si 20%"}, {"frequency_cm-1": 264, "symmetry": "E", "area_percent_of_strongest": 3, "kinetic_energy_and_motion": "O 90%"}, {"frequency_cm-1": 353, "symmetry": "A1", "area_percent_of_strongest": 4, "kinetic_energy_and_motion": "Si 52%, O 48%"}, {"frequency_cm-1": 390, "symmetry": "E", "area_percent_of_strongest": 2, "kinetic_energy_and_motion": "O 70%, Si 30%"}, {"frequency_cm-1": 463, "symmetry": "A1", "area_percent_of_strongest": 100, "kinetic_energy_and_motion": "O 94%"}, {"frequency_cm-1": 795, "symmetry": "E", "area_percent_of_strongest": 2, "kinetic_energy_and_motion": "Si 78%, O 22%; stretches Si–O"}, {"frequency_cm-1": 1072, "symmetry": "E", "area_percent_of_strongest": "<1", "kinetic_energy_and_motion": "O 76%, Si 24%; stretches Si–O"}, {"frequency_cm-1": 1164, "symmetry": "E", "area_percent_of_strongest": 3, "kinetic_energy_and_motion": "O 85%; stretches Si–O"}], "other_lines_cm-1": [448, 695, 1088], "optical_modes_by_where_symmetry_allows_them": {"Raman": "4A1", "infrared": "4A2", "Raman and infrared": "8E"}, "mean_electronic_permittivity": 2.38}, "measured": ["The measured highest infrared-active phonon that isn't an LO mode is 1157 cm⁻¹, at 1.5 K, by infrared reflectivity, on a single crystal (Winta et al., arXiv:1902.03072, 2019).", "A measured frequency includes anharmonicity, which a harmonic one leaves out, and a mode that the measurement doesn't see can lie higher.", "Measured: electronic permittivity 2.4 (α-quartz)."], "structure": {"cell": {"a": 4.922, "c": 5.417}, "sites": [["Si", "3a", 0.4692, 0, "2/3"], ["O", "6c", 0.1446, 0.7313, 0.5485]], "relaxed_in": "r²SCAN", "starting_structure": "a measured one from the Crystallography Open Database"}, "ground_state": {"method": "r²SCAN", "program": "dft", "energy_above_hull_meV_per_atom": 0, "magnetic_order": "none"}, "notes_on_the_results": {"notes": ["Of the 12 lines, 9 are described in full. What is described has about 97% of the area, and takes in every line that has 3% of the strongest one's area or more.", "Polar modes are given at their transverse frequencies, with only the Raman area that is scattered near those. Their longitudinal and oblique waves scatter at other frequencies, up to 1243 cm⁻¹, and are left out of the lines, the total and the shares."]}, "run_times": {"this_property": ["r²SCAN DFPT Γ-point phonons, permittivity and Born charges with their ground state (9 atoms, 5×5×5 k-mesh): 54 s on 16 vCPUs (Intel Xeon).", "r²SCAN DFPT Raman tensors and χ⁽²⁾ with their ground state (9 atoms, 48 k-points, 4×4×4 k-mesh for the field's response in a reduced basis): 99 s on 16 vCPUs (AMD EPYC).", "Together these used 41 vCPU-minutes."]}}